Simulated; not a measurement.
{"material": "amorphous HfMgO₃ on Ge₇Sn", "family": "amorphous insulators on silicon, germanium and other cubic channels", "design": {"channel": "Ge7Sn", "host": "Mg", "guest": "Hf", "share": 0.5, "nitrogen": 0}, "what": "one periodic stack of amorphous HfMgO₃ and Ge₇Sn(001), with two interfaces", "formula": "Hf28Mg28Sn12Ge76O100", "method": "A stack is periodic, with two abrupt interfaces on Ge₇Sn(001), and has no native oxide, interlayer, hydrogen or fixed charge. The insulator has just enough extra anions to take the electrons of the faces' cut bonds. The channel is an unstrained, ordered cell of eight atoms, and not a random alloy. The insulator was melted and quenched between the faces by the learned potential PET-MAD, with every mass set to 25 u, under restraints that keep the channel whole, its back bonds free of anions, the anions apart and the film unpolarised. Then r²SCAN relaxed it for up to about eight steps at one k-point, with the channel's inner planes held, and lined up the two sides by the potentials at their atoms. The insulator's edges are medians over 6 cells of the glass alone, which PET-MAD quenched and r²SCAN relaxed. They are from PBE0 with 1/ε∞ of exact exchange, in one snapshot of PET-MAD's zero-point and 300 K vibrations. The channel's edges are HSE06's at r²SCAN's lattice, with the valence edge raised as spin–orbit coupling raises r²SCAN's. The code is our DFT code, but for the channel's lattice and spin–orbit shift and the glass's ε∞, which are VASP's.", "check_against_measurements": {"summary": "This method failed its check, against internal photoemission from one group on 12 channels and photoemission from seven groups on silicon. Between channels, a change in the insulator's conduction edge over the channel's valence edge was 0.68 eV off (root mean square), where 0.5 was allowed and predicting no change gives 0.70. A change of insulator was 0.69 eV off for electrons, against 0.64, and 0.87 for holes, against 0.92. Without silica, both were about twice as far off as predicting no change. Against internal photoemission, the conduction edges of insulators other than silica lay 0.5 eV too low on silicon, on average, and 0.5 eV too high on germanium. Barriers for holes were 0.7 eV too high on average, and Al₂O₃'s and HfO₂'s on silicon 0.9 to 2.3 eV too high. Nine of the alloy channels weren't compared, SiGe among them. The channel's gap, which the barrier for electrons subtracts, is unchecked, as are the density, the permittivity and the bonds.", "properties": {}}, "caveats": ["The potential feels no long-range field, and it sets where the ions near the interface end up, and so the interface's dipole. Melting eight pairs again in r²SCAN moved their mean barriers by up to 0.7 eV, and the standard errors leave that out.", "A stack has a gap if r²SCAN gives it over 0.3 eV at its one k-point. The others are averaged in, and the mean is unsound if they are the majority.", "By our own rule, a cell is partly crystallised if its cations' strongest Bragg peak is over half a perfect crystal's. Glassy ones have 0.15 to 0.4 of it, and some lie between.", "The hybrid's gaps of these glasses can miss those of real films by about 2 eV either way. Silica's is 9.9 eV against a measured 8.9 (Afanas'ev and Stesmans, 2000)."], "caution": "Some of these results are doubtful; see the notes after them.", "this_stack": {"electron_barrier_ev": 2.712, "hole_barrier_ev": 3.437, "r2scan_gap_at_one_k_point_ev": 0.461}, "mean_of_all_stacks": {"electron_barrier_ev": 3.295, "hole_barrier_ev": 2.852, "percent_with_a_gap": 80.0}, "partly_crystallised": false, "strongest_bragg_peak_of_the_cations": 0.187, "mean_atom_of_the_channel_faces": {"bonds_to_insulator_anions": 2.125, "bonds_to_insulator_cations": 0.125, "bonds_along_the_face": 0.0, "share_with_under_four_bonds": 0.0}, "largest_force_left_ev_angstrom": 0.148, "quench_ps": 13.8, "structure_from_learned_potential": {"lattice_angstrom": [[11.592, 0.0, 0.0], [0.0, 11.592, 0.0], [0.0, 0.0, 31.35]], "sites_fractional": [["Ge", 0.0336, 0.002, 0.4655], ["Ge", 0.2221, 0.2207, 0.4677], ["Ge", 0.0238, 0.5297, 0.4633], ["Ge", 0.2326, 0.7308, 0.4777], ["Ge", 0.5113, 0.9995, 0.4613], ["Ge", 0.7257, 0.2044, 0.4751], ["Ge", 0.5273, 0.5077, 0.4672], ["Ge", 0.7166, 0.7378, 0.4622], ["Ge", 0.1242, 0.3728, 0.4222], ["Sn", 0.3705, 0.1254, 0.4165], ["Ge", 0.1365, 0.8643, 0.418], ["Sn", 0.3733, 0.6242, 0.4208], ["Ge", 0.636, 0.3634, 0.4241], ["Sn", 0.8769, 0.114, 0.4212], ["Ge", 0.62, 0.873, 0.4135], ["Sn", 0.8753, 0.6343, 0.4156], ["Ge", 0.0003, 0.2542, 0.3729], ["Ge", 0.2459, 0.9921, 0.3695], ["Ge", 0.0065, 0.7609, 0.3689], ["Ge", 0.2451, 0.4925, 0.3724], ["Ge", 0.5065, 0.2575, 0.3722], ["Ge", 0.7474, 0.9948, 0.3699], ["Ge", 0.4976, 0.7503, 0.3695], ["Ge", 0.7468, 0.4914, 0.3724], ["Ge", 0.125, 0.125, 0.3251], ["Ge", 0.375, 0.375, 0.3251], ["Ge", 0.125, 0.625, 0.3251], ["Ge", 0.375, 0.875, 0.3251], ["Ge", 0.625, 0.125, 0.3251], ["Ge", 0.875, 0.375, 0.3251], ["Ge", 0.625, 0.625, 0.3251], ["Ge", 0.875, 0.875, 0.3251], ["Ge", 0.0041, 0.9959, 0.2804], ["Ge", 0.2459, 0.2541, 0.2804], ["Ge", 0.0041, 0.4959, 0.2804], ["Ge", 0.2459, 0.7541, 0.2804], ["Ge", 0.5041, 0.9959, 0.2804], ["Ge", 0.7459, 0.2541, 0.2804], ["Ge", 0.5041, 0.4959, 0.2804], ["Ge", 0.7459, 0.7541, 0.2804], ["Ge", 0.125, 0.375, 0.2326], ["Sn", 0.375, 0.125, 0.2326], ["Ge", 0.125, 0.875, 0.2326], ["Sn", 0.375, 0.625, 0.2326], ["Ge", 0.625, 0.375, 0.2326], ["Sn", 0.875, 0.125, 0.2326], ["Ge", 0.625, 0.875, 0.2326], ["Sn", 0.875, 0.625, 0.2326], ["Ge", 0.0041, 0.2541, 0.1849], ["Ge", 0.2459, 0.9959, 0.1849], ["Ge", 0.0041, 0.7541, 0.1849], ["Ge", 0.2459, 0.4959, 0.1849], ["Ge", 0.5041, 0.2541, 0.1849], ["Ge", 0.7459, 0.9959, 0.1849], ["Ge", 0.5041, 0.7541, 0.1849], ["Ge", 0.7459, 0.4959, 0.1849], ["Ge", 0.125, 0.125, 0.1402], ["Ge", 0.375, 0.375, 0.1402], ["Ge", 0.125, 0.625, 0.1402], ["Ge", 0.375, 0.875, 0.1402], ["Ge", 0.625, 0.125, 0.1402], ["Ge", 0.875, 0.375, 0.1402], ["Ge", 0.625, 0.625, 0.1402], ["Ge", 0.875, 0.875, 0.1402], ["Ge", 0.0077, 0.995, 0.096], ["Ge", 0.243, 0.257, 0.0941], ["Ge", 0.9895, 0.5157, 0.0955], ["Ge", 0.251, 0.7468, 0.0947], ["Ge", 0.5061, 0.0021, 0.0946], ["Ge", 0.7494, 0.2456, 0.0935], ["Ge", 0.5056, 0.495, 0.092], ["Ge", 0.7437, 0.7608, 0.0912], ["Ge", 0.1043, 0.3822, 0.0534], ["Sn", 0.3845, 0.136, 0.0452], ["Ge", 0.1059, 0.8492, 0.0517], ["Sn", 0.382, 0.6279, 0.04], ["Ge", 0.6307, 0.3683, 0.0459], ["Sn", 0.8839, 0.1192, 0.0429], ["Ge", 0.6238, 0.8896, 0.0419], ["Sn", 0.9093, 0.6803, 0.0382], ["Ge", 0.97, 0.2948, 0.998], ["Ge", 0.2391, 0.9841, 0.0133], ["Ge", 0.0488, 0.6564, 0.9674], ["Ge", 0.2397, 0.4726, 0.0041], ["Ge", 0.536, 0.234, 0.9869], ["Ge", 0.7983, 0.952, 0.9933], ["Ge", 0.4707, 0.8079, 0.9907], ["Ge", 0.773, 0.4985, 0.0114], ["Mg", 0.2497, 0.7958, 0.6571], ["O", 0.0655, 0.007, 0.7881], ["O", 0.9992, 0.5404, 0.7434], ["O", 0.4778, 0.0055, 0.8951], ["O", 0.3354, 0.7493, 0.8925], ["O", 0.1688, 0.1017, 0.9878], ["Mg", 0.6474, 0.9593, 0.8121], ["O", 0.0107, 0.2085, 0.629], ["O", 0.6406, 0.6028, 0.8675], ["Hf", 0.6631, 0.6585, 0.7178], ["O", 0.0835, 0.8767, 0.6434], ["O", 0.8695, 0.4032, 0.982], ["O", 0.3621, 0.7247, 0.8013], ["O", 0.2398, 0.9148, 0.8476], ["O", 0.1118, 0.4015, 0.6645], ["Mg", 0.6625, 0.7054, 0.5501], ["Hf", 0.3898, 0.4102, 0.7522], ["Mg", 0.0282, 0.259, 0.6908], ["O", 0.2494, 0.3187, 0.8898], ["O", 0.5028, 0.7373, 0.5727], ["Mg", 0.6209, 0.8794, 0.8977], ["Mg", 0.2301, 0.7237, 0.8439], ["O", 0.2931, 0.26, 0.7435], ["Mg", 0.2597, 0.8768, 0.784], ["O", 0.3358, 0.9048, 0.9735], ["O", 0.2205, 0.0705, 0.9067], ["O", 0.9744, 0.9278, 0.8654], ["O", 0.7665, 0.7702, 0.8983], ["Mg", 0.9345, 0.1437, 0.7884], ["Mg", 0.533, 0.2541, 0.6939], ["Mg", 0.1872, 0.5994, 0.5551], ["O", 0.7734, 0.2302, 0.6204], ["O", 0.6926, 0.6227, 0.7775], ["Hf", 0.7581, 0.5929, 0.9131], ["Mg", 0.1851, 0.416, 0.8406], ["O", 0.9722, 0.7856, 0.5725], ["Hf", 0.5983, 0.147, 0.8972], ["Hf", 0.3847, 0.0697, 0.6134], ["O", 0.76, 0.7954, 0.7072], ["O", 0.21, 0.8533, 0.5141], ["O", 0.268, 0.2451, 0.6107], ["O", 0.7691, 0.5397, 0.6912], ["O", 0.1209, 0.7633, 0.7999], ["O", 0.0422, 0.2348, 0.7549], ["O", 0.2819, 0.3441, 0.9768], ["O", 0.7769, 0.2263, 0.5272], ["Hf", 0.4616, 0.969, 0.71], ["O", 0.9742, 0.1594, 0.8527], ["O", 0.52, 0.2885, 0.757], ["O", 0.1239, 0.6225, 0.4936], ["Mg", 0.8484, 0.0694, 0.8842], ["O", 0.3014, 0.2605, 0.5126], ["O", 0.7291, 0.8075, 0.5979], ["O", 0.2596, 0.5468, 0.746], ["O", 0.8229, 0.2993, 0.7979], ["Mg", 0.7346, 0.0802, 0.647], ["Mg", 0.4489, 0.5881, 0.5516], ["O", 0.0186, 0.4077, 0.8294], ["O", 0.4986, 0.549, 0.7299], ["Mg", 0.9569, 0.3875, 0.7681], ["O", 0.1092, 0.6352, 0.678], ["Hf", 0.7591, 0.3511, 0.6672], ["Mg", 0.9928, 0.5667, 0.8609], ["O", 0.8432, 0.4758, 0.8789], ["O", 0.5861, 0.8137, 0.8395], ["O", 0.6964, 0.2042, 0.6989], ["Hf", 0.1295, 0.0532, 0.8516], ["Hf", 0.7269, 0.7143, 0.8267], ["O", 0.6163, 0.6329, 0.4895], ["O", 0.4729, 0.4493, 0.516], ["Hf", 0.4123, 0.3611, 0.8809], ["O", 0.3286, 0.6767, 0.5232], ["Hf", 0.9536, 0.5262, 0.6798], ["Mg", 0.232, 0.5165, 0.6817], ["O", 0.8684, 0.8111, 0.9858], ["O", 0.9235, 0.4931, 0.5025], ["O", 0.2658, 0.9821, 0.5794], ["Mg", 0.0517, 0.7039, 0.6203], ["Hf", 0.3734, 0.8457, 0.5511], ["Hf", 0.8891, 0.179, 0.5784], ["O", 0.1746, 0.5593, 0.9596], ["O", 0.0471, 0.5469, 0.5886], ["O", 0.9807, 0.9371, 0.5125], ["O", 0.6117, 0.0946, 0.4915], ["O", 0.5832, 0.0119, 0.7567], ["Hf", 0.8404, 0.8928, 0.5596], ["Hf", 0.9626, 0.8475, 0.8012], ["Mg", 0.478, 0.6778, 0.8621], ["Hf", 0.4803, 0.5264, 0.6556], ["O", 0.2082, 0.7517, 0.5918], ["O", 0.9765, 0.0204, 0.586], ["Hf", 0.899, 0.4885, 0.5649], ["Mg", 0.9247, 0.8304, 0.6805], ["O", 0.3244, 0.0083, 0.7507], ["Mg", 0.0354, 0.0411, 0.6495], ["Hf", 0.9256, 0.8291, 0.9185], ["O", 0.2462, 0.7875, 0.7256], ["Hf", 0.1824, 0.1272, 0.7529], ["O", 0.4424, 0.4765, 0.5975], ["O", 0.4993, 0.9674, 0.5833], ["O", 0.6899, 0.552, 0.9672], ["O", 0.2343, 0.1499, 0.8171], ["O", 0.7553, 0.0399, 0.5794], ["Mg", 0.274, 0.5963, 0.9111], ["Mg", 0.694, 0.2179, 0.763], ["Hf", 0.1077, 0.6761, 0.7428], ["O", 0.4237, 0.1343, 0.6744], ["Mg", 0.6036, 0.0926, 0.5559], ["O", 0.8774, 0.4365, 0.6284], ["Mg", 0.5689, 0.8405, 0.625], ["O", 0.2319, 0.4359, 0.567], ["Mg", 0.7566, 0.6547, 0.6289], ["O", 0.0872, 0.789, 0.9398], ["O", 0.8657, 0.9989, 0.6801], ["O", 0.5958, 0.6604, 0.6537], ["Hf", 0.1147, 0.3468, 0.6026], ["O", 0.1519, 0.1297, 0.6889], ["O", 0.6198, 0.9728, 0.6735], ["O", 0.759, 0.2231, 0.8884], ["O", 0.9388, 0.6402, 0.9223], ["O", 0.0347, 0.2744, 0.9458], ["O", 0.4943, 0.2823, 0.9323], ["O", 0.4156, 0.5266, 0.8891], ["O", 0.7838, 0.8631, 0.791], ["O", 0.756, 0.5784, 0.5724], ["Mg", 0.2847, 0.2462, 0.6765], ["Hf", 0.3847, 0.6866, 0.7399], ["Mg", 0.3981, 0.2061, 0.8006], ["O", 0.7943, 0.0775, 0.77], ["O", 0.6245, 0.1267, 0.9621], ["O", 0.4467, 0.9089, 0.4995], ["O", 0.1197, 0.1179, 0.4876], ["O", 0.4777, 0.1942, 0.5794], ["Hf", 0.7396, 0.9613, 0.726], ["O", 0.3508, 0.3851, 0.8156], ["O", 0.3496, 0.6399, 0.6696], ["O", 0.5232, 0.8023, 0.939], ["Hf", 0.3367, 0.9205, 0.906], ["O", 0.5111, 0.7975, 0.7246], ["O", 0.909, 0.679, 0.6518], ["Hf", 0.377, 0.3344, 0.5617], ["O", 0.1649, 0.5762, 0.8634], ["O", 0.9842, 0.7995, 0.7386], ["Hf", 0.8781, 0.3189, 0.8568], ["O", 0.9084, 0.7021, 0.8322], ["O", 0.5035, 0.2277, 0.8506], ["O", 0.8435, 0.9809, 0.938], ["O", 0.3652, 0.3997, 0.6848], ["Hf", 0.1062, 0.8974, 0.5676], ["O", 0.9816, 0.3236, 0.5603], ["O", 0.5926, 0.392, 0.6641], ["O", 0.691, 0.0174, 0.868], ["O", 0.7503, 0.8125, 0.511], ["O", 0.8981, 0.3591, 0.7067], ["Hf", 0.1954, 0.2235, 0.9436], ["O", 0.3854, 0.9126, 0.6539]]}, "structure_after_r2scan": {"lattice_angstrom": [[11.592, 0.0, 0.0], [0.0, 11.592, 0.0], [0.0, 0.0, 31.35]], "sites_fractional": [["Ge", 0.0303, 0.0004, 0.4639], ["Ge", 0.2181, 0.2205, 0.4659], ["Ge", 0.019, 0.5265, 0.4628], ["Ge", 0.2289, 0.7266, 0.4762], ["Ge", 0.5086, 0.9969, 0.4603], ["Ge", 0.7214, 0.2017, 0.4742], ["Ge", 0.5256, 0.5056, 0.4668], ["Ge", 0.7147, 0.7369, 0.4612], ["Ge", 0.1206, 0.372, 0.4215], ["Sn", 0.3682, 0.1238, 0.4165], ["Ge", 0.1358, 0.8628, 0.4186], ["Sn", 0.372, 0.621, 0.4219], ["Ge", 0.6343, 0.3623, 0.4245], ["Sn", 0.8729, 0.1118, 0.4212], ["Ge", 0.6179, 0.871, 0.4129], ["Sn", 0.8753, 0.6341, 0.4154], ["Ge", 0.9976, 0.2528, 0.3723], ["Ge", 0.2442, 0.9897, 0.3691], ["Ge", 0.0067, 0.762, 0.3684], ["Ge", 0.244, 0.4915, 0.3717], ["Ge", 0.5051, 0.2564, 0.3718], ["Ge", 0.7458, 0.993, 0.3689], ["Ge", 0.4948, 0.7478, 0.3691], ["Ge", 0.7462, 0.4905, 0.372], ["Ge", 0.125, 0.125, 0.3251], ["Ge", 0.375, 0.375, 0.3251], ["Ge", 0.125, 0.625, 0.3251], ["Ge", 0.375, 0.875, 0.3251], ["Ge", 0.625, 0.125, 0.3251], ["Ge", 0.875, 0.375, 0.3251], ["Ge", 0.625, 0.625, 0.3251], ["Ge", 0.875, 0.875, 0.3251], ["Ge", 0.0041, 0.9959, 0.2804], ["Ge", 0.2459, 0.2541, 0.2804], ["Ge", 0.0041, 0.4959, 0.2804], ["Ge", 0.2459, 0.7541, 0.2804], ["Ge", 0.5041, 0.9959, 0.2804], ["Ge", 0.7459, 0.2541, 0.2804], ["Ge", 0.5041, 0.4959, 0.2804], ["Ge", 0.7459, 0.7541, 0.2804], ["Ge", 0.125, 0.375, 0.2326], ["Sn", 0.375, 0.125, 0.2326], ["Ge", 0.125, 0.875, 0.2326], ["Sn", 0.375, 0.625, 0.2326], ["Ge", 0.625, 0.375, 0.2326], ["Sn", 0.875, 0.125, 0.2326], ["Ge", 0.625, 0.875, 0.2326], ["Sn", 0.875, 0.625, 0.2326], ["Ge", 0.0041, 0.2541, 0.1849], ["Ge", 0.2459, 0.9959, 0.1849], ["Ge", 0.0041, 0.7541, 0.1849], ["Ge", 0.2459, 0.4959, 0.1849], ["Ge", 0.5041, 0.2541, 0.1849], ["Ge", 0.7459, 0.9959, 0.1849], ["Ge", 0.5041, 0.7541, 0.1849], ["Ge", 0.7459, 0.4959, 0.1849], ["Ge", 0.125, 0.125, 0.1402], ["Ge", 0.375, 0.375, 0.1402], ["Ge", 0.125, 0.625, 0.1402], ["Ge", 0.375, 0.875, 0.1402], ["Ge", 0.625, 0.125, 0.1402], ["Ge", 0.875, 0.375, 0.1402], ["Ge", 0.625, 0.625, 0.1402], ["Ge", 0.875, 0.875, 0.1402], ["Ge", 0.0096, 0.9944, 0.0964], ["Ge", 0.2459, 0.2538, 0.0949], ["Ge", 0.9928, 0.5116, 0.0966], ["Ge", 0.2501, 0.7484, 0.0951], ["Ge", 0.5082, 0.0007, 0.0947], ["Ge", 0.7472, 0.2454, 0.094], ["Ge", 0.5057, 0.4941, 0.0927], ["Ge", 0.7434, 0.7608, 0.0913], ["Ge", 0.1053, 0.3764, 0.0555], ["Sn", 0.3836, 0.1309, 0.0457], ["Ge", 0.1045, 0.8476, 0.0518], ["Sn", 0.3783, 0.6233, 0.0404], ["Ge", 0.6275, 0.3667, 0.0463], ["Sn", 0.8827, 0.1185, 0.0443], ["Ge", 0.6191, 0.8849, 0.0407], ["Sn", 0.9097, 0.6721, 0.0415], ["Ge", 0.9702, 0.2928, 0.0011], ["Ge", 0.2434, 0.9765, 0.0147], ["Ge", 0.0416, 0.6563, 0.9706], ["Ge", 0.234, 0.47, 0.0065], ["Ge", 0.528, 0.2328, 0.9885], ["Ge", 0.7928, 0.9553, 0.9958], ["Ge", 0.4669, 0.7958, 0.9901], ["Ge", 0.772, 0.495, 0.0146], ["Mg", 0.2337, 0.7969, 0.6563], ["O", 0.0544, 0.0023, 0.7894], ["O", 0.9869, 0.5367, 0.744], ["O", 0.4705, 0.9982, 0.9], ["O", 0.3267, 0.7475, 0.8947], ["O", 0.1763, 0.0949, 0.9883], ["Mg", 0.637, 0.9535, 0.8142], ["O", 0.001, 0.2027, 0.6286], ["O", 0.6418, 0.5959, 0.8729], ["Hf", 0.65, 0.6575, 0.7183], ["O", 0.0682, 0.8719, 0.645], ["O", 0.8696, 0.3992, 0.9857], ["O", 0.3452, 0.7344, 0.7961], ["O", 0.2299, 0.9128, 0.8474], ["O", 0.1022, 0.3946, 0.6642], ["Mg", 0.6533, 0.7062, 0.5484], ["Hf", 0.3776, 0.4111, 0.7522], ["Mg", 0.0158, 0.2539, 0.6904], ["O", 0.2436, 0.3166, 0.8915], ["O", 0.4938, 0.7359, 0.5722], ["Mg", 0.6191, 0.8781, 0.9016], ["Mg", 0.2321, 0.7163, 0.8422], ["O", 0.2793, 0.2604, 0.7448], ["Mg", 0.2443, 0.8737, 0.7825], ["O", 0.3378, 0.8944, 0.9734], ["O", 0.2108, 0.0676, 0.9069], ["O", 0.9678, 0.924, 0.8682], ["O", 0.7658, 0.7694, 0.903], ["Mg", 0.9204, 0.1381, 0.7888], ["Mg", 0.521, 0.2522, 0.6945], ["Mg", 0.1761, 0.5975, 0.5552], ["O", 0.7647, 0.2284, 0.621], ["O", 0.6711, 0.6259, 0.779], ["Hf", 0.7631, 0.5904, 0.9166], ["Mg", 0.1783, 0.4101, 0.841], ["O", 0.9606, 0.7842, 0.572], ["Hf", 0.5897, 0.1452, 0.8987], ["Hf", 0.3704, 0.0687, 0.6134], ["O", 0.7449, 0.7979, 0.7108], ["O", 0.2047, 0.8512, 0.5126], ["O", 0.2582, 0.2389, 0.6104], ["O", 0.7572, 0.5364, 0.6946], ["O", 0.1091, 0.7535, 0.8015], ["O", 0.0277, 0.2287, 0.755], ["O", 0.276, 0.3436, 0.9787], ["O", 0.7753, 0.2267, 0.5255], ["Hf", 0.4472, 0.967, 0.7093], ["O", 0.9636, 0.157, 0.8536], ["O", 0.5077, 0.2879, 0.7577], ["O", 0.1193, 0.6191, 0.4925], ["Mg", 0.8391, 0.0679, 0.8855], ["O", 0.295, 0.2614, 0.5115], ["O", 0.7186, 0.807, 0.5973], ["O", 0.2473, 0.5437, 0.746], ["O", 0.8119, 0.3005, 0.7987], ["Mg", 0.7224, 0.0779, 0.6459], ["Mg", 0.4392, 0.5861, 0.5515], ["O", 0.012, 0.4025, 0.8295], ["O", 0.4865, 0.5481, 0.7292], ["Mg", 0.9471, 0.383, 0.768], ["O", 0.0937, 0.6291, 0.678], ["Hf", 0.7474, 0.3488, 0.6677], ["Mg", 0.9892, 0.562, 0.8605], ["O", 0.8467, 0.4699, 0.8836], ["O", 0.5794, 0.8079, 0.8458], ["O", 0.6848, 0.2016, 0.7003], ["Hf", 0.1187, 0.0504, 0.8516], ["Hf", 0.715, 0.7088, 0.8288], ["O", 0.6137, 0.6322, 0.4876], ["O", 0.4688, 0.4491, 0.5155], ["Hf", 0.4053, 0.3608, 0.8823], ["O", 0.3206, 0.6755, 0.5233], ["Hf", 0.9391, 0.5248, 0.6803], ["Mg", 0.2189, 0.513, 0.6812], ["O", 0.865, 0.817, 0.989], ["O", 0.9199, 0.491, 0.5024], ["O", 0.2533, 0.9793, 0.579], ["Mg", 0.0363, 0.7038, 0.6206], ["Hf", 0.365, 0.8454, 0.5501], ["Hf", 0.8785, 0.1762, 0.5784], ["O", 0.1659, 0.5603, 0.9635], ["O", 0.0347, 0.5462, 0.5889], ["O", 0.9765, 0.9346, 0.5109], ["O", 0.6062, 0.0944, 0.4909], ["O", 0.5673, 0.999, 0.7577], ["Hf", 0.8307, 0.892, 0.5594], ["Hf", 0.9519, 0.839, 0.8036], ["Mg", 0.4886, 0.6762, 0.8845], ["Hf", 0.4691, 0.5234, 0.6553], ["O", 0.1933, 0.7499, 0.5907], ["O", 0.965, 0.0164, 0.5848], ["Hf", 0.8895, 0.4862, 0.5645], ["Mg", 0.911, 0.8291, 0.6825], ["O", 0.3104, 0.006, 0.7503], ["Mg", 0.0239, 0.0358, 0.6492], ["Hf", 0.921, 0.832, 0.9228], ["O", 0.2283, 0.7852, 0.7232], ["Hf", 0.171, 0.1255, 0.7532], ["O", 0.4336, 0.4731, 0.5971], ["O", 0.4866, 0.9651, 0.5838], ["O", 0.6914, 0.5479, 0.9698], ["O", 0.222, 0.1507, 0.8177], ["O", 0.7429, 0.0394, 0.579], ["Mg", 0.2621, 0.594, 0.9131], ["Mg", 0.682, 0.2231, 0.7645], ["Hf", 0.095, 0.6731, 0.7428], ["O", 0.4118, 0.1326, 0.6746], ["Mg", 0.5893, 0.0867, 0.5553], ["O", 0.8604, 0.4392, 0.6285], ["Mg", 0.5584, 0.8372, 0.6247], ["O", 0.2224, 0.4329, 0.5678], ["Mg", 0.7452, 0.6518, 0.6271], ["O", 0.0828, 0.7907, 0.946], ["O", 0.8532, 0.9992, 0.6805], ["O", 0.5867, 0.6556, 0.6532], ["Hf", 0.1058, 0.341, 0.6027], ["O", 0.1412, 0.127, 0.6892], ["O", 0.6064, 0.9739, 0.6731], ["O", 0.7485, 0.2225, 0.889], ["O", 0.9404, 0.6407, 0.9253], ["O", 0.0334, 0.268, 0.9493], ["O", 0.4818, 0.2778, 0.9342], ["O", 0.4096, 0.5232, 0.8975], ["O", 0.7761, 0.8597, 0.7965], ["O", 0.747, 0.5789, 0.5703], ["Mg", 0.2725, 0.2442, 0.6771], ["Hf", 0.3702, 0.6866, 0.737], ["Mg", 0.3862, 0.2088, 0.8018], ["O", 0.7747, 0.0766, 0.7727], ["O", 0.6186, 0.1274, 0.9641], ["O", 0.4442, 0.9082, 0.4994], ["O", 0.1162, 0.1172, 0.4858], ["O", 0.4666, 0.1912, 0.579], ["Hf", 0.7238, 0.9655, 0.7258], ["O", 0.3447, 0.3863, 0.8172], ["O", 0.3358, 0.6352, 0.6683], ["O", 0.5288, 0.7745, 0.9396], ["Hf", 0.323, 0.9207, 0.9053], ["O", 0.4962, 0.7946, 0.7204], ["O", 0.8931, 0.6787, 0.6532], ["Hf", 0.369, 0.3326, 0.5613], ["O", 0.1612, 0.5709, 0.8643], ["O", 0.9708, 0.7958, 0.7407], ["Hf", 0.87, 0.3161, 0.8571], ["O", 0.8963, 0.6923, 0.834], ["O", 0.4938, 0.224, 0.8524], ["O", 0.8382, 0.9862, 0.9409], ["O", 0.354, 0.3966, 0.6851], ["Hf", 0.0963, 0.8935, 0.5648], ["O", 0.9707, 0.3219, 0.5615], ["O", 0.581, 0.3896, 0.6646], ["O", 0.6818, 0.0151, 0.8704], ["O", 0.7428, 0.8133, 0.51], ["O", 0.8872, 0.3554, 0.7065], ["Hf", 0.1931, 0.2204, 0.9452], ["O", 0.3694, 0.9125, 0.6535]]}, "definitions": "The barrier for holes is the channel's valence edge less the insulator's, and that for electrons is the insulator's conduction edge less the channel's. By our own rule, the glass's valence edge passes over one filled level for every 20 anions, which in oxides usually puts it 0.2 to 0.7 eV under the highest, and with nitrogen can put it further. Its conduction edge passes over up to as many empty levels that are spread over fewer than ten atoms.", "notes_on_the_results": {"caveats": ["The channel has next to no gap in this calculation, and any that the real one has would lower the barrier for electrons."]}, "run_times": ["r²SCAN and HSE06 on the channel's crystal in our DFT code (8 atoms): 55 s on 16 vCPUs (Intel Xeon).", "melt, quench and vibrations of the glass with PET-MAD, 6 runs (110 atoms): 1,648 to 2,528 s each on 4 vCPUs (AMD EPYC).", "r²SCAN relaxation of the glass in our DFT code, 6 runs (110 atoms): 123 to 495 s each on 16 vCPUs (AMD EPYC, Intel Xeon).", "levels of the glass in our DFT code, once with HSE06 and twice with dielectric-dependent PBE0, 6 runs (110 atoms): 381 to 506 s each on 16 vCPUs (AMD EPYC).", "melt and quench of the insulator on the channel with PET-MAD, 10 runs (244 atoms): 946 to 1,905 s each on 16 vCPUs (AMD EPYC, Intel Xeon).", "r²SCAN relaxation of the stack in our DFT code, 10 runs (244 atoms): 389 to 676 s each on 16 vCPUs (AMD EPYC, Intel Xeon)."]}